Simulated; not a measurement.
{"formula": "Li4WO5", "space_group": "P-1", "property": "point defect", "of": {"defect": "O vacancy", "site": ["O", "2i", 0.2779, 0.0107, 0.249]}, "method": {"name": "r²SCAN supercell at one k-point, searched from several starting structures in PBEsol, corrected for its size, and set against HSE06's band edges", "program": "VASP 6.6.1, with our DFT code for the band edges and the permittivity, and pydefect 0.10.1 for the correction", "known_error": "Seven anion vacancies' levels were 0.6 eV from measured ones on average; formation energies were 0.5 eV off for Schottky and Frenkel pairs, nearly all in halides, and a like calculation of neutral oxygen vacancies was 0.8 eV off."}, "notes": ["Charges from +2 to 0 were calculated, in a supercell of 100 atoms whose images lie 10.1 Å apart. There, at one mean-value k-point, away from Γ, VASP relaxed eight defect structures with PBEsol, and then, with r²SCAN, the best at each charge that the defect held. A relaxation stops, often at its first step in the second functional, once it is predicted to gain under 4 meV more in the first or 8 meV in the second, and that gain is counted. One that runs out of steps may have up to 50 meV left. The size correction (after Kumagai and Oba) uses a static permittivity of 15 to 23 by axis. Of three sites it is on the one that is lowest at a charge of +2, by 0.39 and 0.46 eV in PBEsol. Its other charges were started only there, and on another site its levels may differ. Of the five sites that O has, only three were calculated.", "In such a compound of W, HSE06's gap may be too wide as well as too narrow, and the levels' depths err with it. The edges' error also passes into the formation energies of charged states, and of those with a shallow or localised carrier.", "The remaining notes are on the crystal's structure and ground state.", "In a wide-gap oxide of Ti, V, Nb, Ta, Mo or W, the gap in r²SCAN is typically 0 to 15% below the measured edge of absorption, by our tests."], "caution": "Some of these results are doubtful; see the notes after them.", "structure": {"cell": {"a": 5.059, "b": 5.094, "c": 7.703, "alpha": 108.5, "beta": 101.8, "gamma": 101.29}, "sites": [["Li", "1a", 0, 0, 0], ["Li", "1f", 0.5, 0, 0.5], ["Li", "2i", 0.0703, 0.1929, 0.6977], ["Li", "2i", 0.1945, 0.3846, 0.3893], ["Li", "2i", 0.2788, 0.5965, 0.0982], ["W", "2i", 0.3917, 0.7795, 0.7821], ["O", "2i", 0.0737, 0.6094, 0.8451], ["O", "2i", 0.1663, 0.8118, 0.5722], ["O", "2i", 0.2779, 0.0107, 0.249], ["O", "2i", 0.3684, 0.1752, 0.9583], ["O", "2i", 0.4494, 0.4313, 0.664]], "relaxed_in": "r²SCAN", "starting_structure": "a calculated one from the Open Quantum Materials Database"}, "values": {"host_band_gap_eV": 5.06, "stable_charges": [2, 1, 0], "further_charges_may_be_stable": true, "transition_levels": [{"charges": "+2/+1", "above_valence_band_eV": 3.77, "below_conduction_band_eV": 1.29}, {"charges": "+1/0", "above_valence_band_eV": 4.31, "below_conduction_band_eV": 0.75}], "formation_energy_with_fermi_level_at_valence_band_top_eV": {"+2": -5.76, "+1": -2.0, "0": 2.31}, "formation_energy_with_fermi_level_in_mid_gap_eV": -0.71, "growth_for_these_energies": {"favours_the_defect": "most", "chemical_potentials_from_elements_at_0_K_eV": {"O": -3.96}, "in_equilibrium_with": ["elemental W", "solid Li₆WO₆ from OQMD"]}, "opposite_growth": {"chemical_potentials_from_elements_at_0_K_eV": {"O": -1.1}, "in_equilibrium_with": ["O₂ gas at 1000 K and 1 bar"], "adds_to_formation_energy_eV": 2.86}, "unpaired_electrons": {"+2": 0, "+1": 1, "0": 0}, "capture_of_a_carrier": {"charge_before": 1, "captures": "hole", "zero_phonon_line_eV": 3.77, "relaxation_energy_eV": 1.34, "mean_phonon_energy_meV": 65, "huang_rhys_factor": 20.7, "classical_barrier_to_nonradiative_capture_eV": 1.1, "emission_peak_if_radiative_eV": 2.43, "emission_width_at_300_K_eV": 0.75}}, "ground_state": {"method": "r²SCAN", "program": "our DFT code", "energy_above_hull_meV_per_atom": 0, "magnetic_order": "none"}, "notes_on_the_results": {"notes": ["Aligned by the mean electrostatic potential, HSE06's valence-band top lies 0.77 eV below r²SCAN's, and its conduction-band bottom 0.41 eV above r²SCAN's, whose gap is 3.87 eV with the supercell's settings. These values leave out spin–orbit coupling, which narrows the ground state's gap by 0.07 eV. Unless it is said below, a deep level stays put while those edges move, so its depth changes by that edge's shift.", "At a charge of +2, its nearest W (at first 1.90 Å away) moves about 0.3 Å outwards, and its 5 nearest Li (at first 2.04 to 2.11 Å away) move about 0.25 Å outwards. At a charge of +1, with one unpaired electron and 61% of the atoms' spin on one W, its nearest W (at first 1.90 Å away) moves about 0.2 Å outwards, and its 5 nearest Li (at first 2.04 to 2.11 Å away) move about 0.2 Å outwards. At a charge of 0, its nearest W (at first 1.90 Å away) moves about 0.15 Å outwards, and its 5 nearest Li (at first 2.04 to 2.11 Å away) move about 0.15 Å outwards.", "At a charge of +1 the defect can capture a hole from the valence-band top, which frees 3.77 eV. The atoms then move, by 2.6 amu^½ Å in mass-weighted distance, and give 1.34 eV to phonons, so the emission peaks at 2.43 eV. Of that relaxation, 0.42 eV is the correction for the cell's size, mostly for the ions' polarisation beyond it. The motion and its forces are only those within the cell. By the forces that set off that motion, the phonons' mean energy is 65 meV, and so the Huang–Rhys factor is 21. That makes the band 0.69 eV wide at half its height in the cold, and 0.75 eV at 300 K. The two states' parabolas cross 1.1 eV up, which is the classical barrier to capture without light. Any error in HSE06's gap passes into these energies. Stiff modes rule the phonons' mean energy, so the Huang–Rhys factor is a lower bound. The hole is taken from its band's edge, though by this method it first traps itself in this crystal, by 0.96 eV, which would lower the zero-phonon line by as much. In our tests in GaN, this method's emission peaks were 0.15 to 0.9 eV too low.", "No run was made at a negative charge, since the search stops where PBEsol shows no level of the defect's own for more electrons, so such a state isn't ruled out.", "O₂ is taken as no richer than at 1000 K and 1 bar, and all else is at 0 K. With the Fermi level less than 2.88 eV above the valence-band top its energy is below zero, so it would form until it had pushed the Fermi level back.", "The remaining notes are on the crystal's structure and ground state.", "Learned potentials relaxed some other structures of this formula and put them higher, and DFT didn't calculate them, so one may still be lower."]}, "run_times": {"this_property": ["Our DFT code, r²SCAN single point (20 atoms, 72 k-points): 14 s on 4 vCPUs (AMD EPYC).", "Our DFT code, HSE06 single point with band energies (20 atoms, 40 k-points, bands at 7 k-points): 95 s on 16 vCPUs (AMD EPYC).", "Our DFT code, r²SCAN single point with band energies (20 atoms, 120 k-points, bands at 4 k-points): 5 s on 16 vCPUs (AMD EPYC).", "Our DFT code, r²SCAN DFPT Γ-point phonons, permittivity and Born charges with their ground state (20 atoms, 72 k-points, further k-points of its own for the field's response): 46 s on 16 vCPUs (AMD EPYC).", "pydefect, finite-size charge corrections, 10 runs: 2 to 3 s each on 4 vCPUs (AMD EPYC), summing to 23 s.", "Its runs, timed or not, include those on the perfect crystal, and any on an element, but not those behind its hull of competing phases."]}}